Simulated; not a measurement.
{"formula": "WNi2Ir2", "space_group": "C2/m", "property": "Mössbauer parameters", "of": {"nucleus": "193Ir"}, "method": {"name": "r²SCAN", "program": "dft", "known_error": "These runs use the DFT code's usual PAW data, as the ground state did."}, "notes": ["The hyperfine field rests on the calculated magnetic order, leaves out its orbital and dipolar parts, which can be as large, and isn't given as a value. It has hardly been tested at this nucleus, and may be several times off.", "Spin–orbit coupling is left out, which can move the gradients at and beside W and Ir. In our tests it moved some heavy elements' by next to nothing, and Bi's in Bi₂Se₃ by over half.", "The gradients are those of the magnetic state, whose order, uneven filling of the orbitals or slight distortion can give a site a gradient or an asymmetry that the structure's symmetry forbids."], "caution": "The crystal's structure or ground state is in some doubt; see the notes after the results.", "values": {"sites": {"Ir": {"isomer_shift_mm_per_s": 0.89, "quadrupole_splitting_mm_per_s": -1.32, "Vzz_1e21_V_per_m2": -8.24, "asymmetry": 0.48, "Vzz_axis": "along its bonds to Ni and W", "contact_hyperfine_field_T": null}}}, "structure": {"cell": {"a": 8.346, "b": 3.714, "c": 5.875, "beta": 134.08}, "sites": [["W", "2a", 0, 0, 0], ["Ni", "4i", 0.2022, 0, 0.8109], ["Ir", "4i", 0.4031, 0, 0.6012]], "relaxed_in": "r²SCAN", "starting_structure": "a calculated one from the Alexandria database"}, "ground_state": {"method": "r²SCAN", "program": "dft", "energy_above_hull_meV_per_atom": 105, "magnetic_order": "ferromagnetic", "kind_of_order_is_decided_in_this_method": false}, "notes_on_the_results": {"notes": ["The parameters are for atoms at rest. Velocities are for the γ ray of 73 keV. The splitting has the sign of eQVzz, for the ground level's tabulated quadrupole moment Q of +751 mb (Stone, IAEA, INDC(NDS)-0833, 2021).", "At Ir the calculation gives a contact hyperfine field of −0.6 T, counted as positive along the crystal's net spin moment.", "By Löwdin's projections in the DFT code, Ir's d orbitals hold 7.92 electrons, and dxy + dx²−y² − (dxz + dyz)/2 − dz² is −0.10, with z along the axis of Vzz. These counts move charge from anions to cations, so they compare only between sites with like neighbours, and to about 0.03 electron. A positive imbalance makes Vzz more positive, but uneven p orbitals, which aren't counted, often outweigh it.", "The isomer shift is against Ir metal, from the density at the nucleus by a straight line that is fitted to the measured shifts of 7 sites. So few sites make the known error itself unsure, and five of them are complex ions, which we calculated in salts of our own choice.", "The remaining notes are on the crystal's structure and ground state.", "The magnetic order is undecided, since the lowest states are too close to rank with confidence. DFT often gives a metal weak moments that the real one lacks, so this one's may not be real.", "Spin–orbit coupling takes the ground state's largest spin moment from 0.29 to 0.20 μB."]}, "run_times": {"this_property": ["r²SCAN single point with electric field gradients (5 atoms, 6,000 k-points, spin-polarised): 2.7 min on 16 vCPUs (Intel Xeon).", "r²SCAN single point with electric field gradients on a coarser k-mesh as a check (5 atoms, 2,916 k-points, spin-polarised): 43 s on 16 vCPUs (Intel Xeon).", "r²SCAN single point (5 atoms, 1,296 k-points, spin-polarised): 27 s on 16 vCPUs (Intel Xeon).", "Together these used 62 vCPU-minutes."]}}